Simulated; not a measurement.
{"formula": "YSn5", "space_group": "Pmmn", "property": "orbital make-up of the electronic states", "method": {"name": "r²SCAN, with Löwdin's projections of the states", "program": "our DFT code", "known_error": "In our tests on 61 crystals, our DFT code and VASP agreed within 0.05 eV on a centre and 1 point on a share nine times in ten, but another choice of orbitals often changes a share by 10 to 60% of itself, and typically moves a centre by 0.1 eV, or by 0.3 for an early metal's d and 0.7 for a metal's p."}, "notes": ["Our DFT code projects the states on free atoms' orbitals, made orthogonal by Löwdin's method, and our own script averages over energy, so counts and shares are approximate.", "A shell's centre is the mean energy of the middle 80% of its filled states, over all its element's atoms, and its marks are the means around their 10% and 90% points. Its count includes its share of the bonds, so a formally empty shell has one too.", "Energies are from the Fermi level, and states are counted down to −17 eV. A shell may have gaps between its marks, so its centre is a mean and needn't be a level. Weight in a distant band can pull a mark far out, and the centre too.", "Densities of states are of both spins, and are converged to about 5%, except beside narrow peaks and in dips. Those at the Fermi level are averaged over about 0.1 eV, so beside a steep edge they take in its tail.", "The rest of the states lies in shells that aren't named, such as most elements' outer s, or in no orbital, as between the atoms. Most metals' empty p shells aren't projected on, so their neighbours' counts and shares take in part of that weight.", "The d shell of Y is wide enough to take in part of the neighbours' states, so its weight in the filled states and at the Fermi level can be too high.", "These states are calculated without spin–orbit coupling, which would split Sn 5p.", "The remaining notes are on the crystal's structure and ground state.", "r²SCAN puts grey tin, the reference for Sn, about 0.1 eV per atom too far below white tin, the metal (against the real difference in Mehl et al., arXiv:2010.07168). So a metal's formation energy can be about 0.1 eV too high for each Sn atom, as our fit to measured intermetallics also finds, with a wide scatter. That changes its energy above the hull only where elemental Sn is a competing phase."], "values": {"filled_shells": {"Y 4d": {"electrons_per_atom": 2.3, "centre_eV": -2.28, "lower_mark_eV": -7.1, "upper_mark_eV": -0.3}, "Sn 5s": {"electrons_per_atom": 1.5, "centre_eV": -6.82, "lower_mark_eV": -10.0, "upper_mark_eV": -2.1}, "Sn 5p": {"electrons_per_atom": 2.4, "centre_eV": -3.1, "lower_mark_eV": -8.1, "upper_mark_eV": -0.6}}, "states_at_the_fermi_level_per_eV_per_atom": 0.45, "mean_states_per_eV_per_atom_in_ranges_from_the_fermi_level": {"−1.5 to 0 eV": 0.55, "−0.3 to 0 eV": 0.48, "0 to 0.3 eV": 0.39, "0 to 1.5 eV": 0.48}, "shares_at_the_fermi_level_percent": {"Sn 5p": 61, "Y 4d": 23, "Sn 5s": 12, "the rest": 4}, "states_at_the_fermi_level_per_eV_per_atom_of_its_element": {"Y 4d": 0.62, "Sn 5s": 0.066, "Sn 5p": 0.33}}, "structure": {"origin_choice": 2, "cell": {"a": 4.254, "b": 11.328, "c": 6.569}, "sites": [["Y", "2a", 0.25, 0.25, 0.0965], ["Sn", "2a", 0.25, 0.25, 0.6128], ["Sn", "4e", 0.25, 0.5659, 0.1426], ["Sn", "4e", 0.25, 0.604, 0.62]], "relaxed_in": "r²SCAN", "starting_structure": "a calculated one from the Alexandria database"}, "ground_state": {"method": "r²SCAN", "program": "our DFT code", "energy_above_hull_meV_per_atom": 132, "magnetic_order": "none"}, "notes_on_the_results": {"notes": ["Within 1.5 eV of the Fermi level the density of states, per eV and atom and averaged over about 0.1 eV, is highest (0.63) at −0.60 eV. Within 1.5 eV of the Fermi level it is lowest (0.33) at +0.30 eV."]}, "run_times": {"this_property": ["Our DFT code, r²SCAN single point with density of states (12 atoms, 192 k-points, 960-point k-mesh for the density of states): 52 s on 16 vCPUs (Intel Xeon)."]}}